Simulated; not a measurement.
{"formula": "C3H8N10O4", "space_group": "P-1", "property": "band gap under pressure", "method": {"name": "r²SCAN+rVV10, from cells of slightly less and more volume with the shape and atoms relaxed, at 0 K", "program": "dft", "known_error": "In our tests of r²SCAN on nine mostly stiff crystals without moments, the gap's dE/d ln V was on average 1.0 eV from the measured one and its dE/dP 7 meV per GPa, though a soft crystal's error per GPa can be many times that."}, "notes": ["Its molecules, chains or layers are only weakly bound to one another, so the modulus, and any slope per GPa, is rough."], "caution": "The crystal's structure or ground state is in some doubt; see the notes after the results.", "values": {"gap_slope_with_pressure_meV_per_GPa": -268, "gap_slope_with_log_volume_eV": 3.61, "least_direct_gap_slope_with_log_volume_eV": 3.3, "hydrostatic_bulk_modulus_GPa": 13.5}, "structure": {"cell": {"a": 6.36, "b": 8.482, "c": 8.711, "alpha": 101.81, "beta": 88.85, "gamma": 98.8}, "sites": [["C", "2i", 0.133, 0.2381, 0.0226], ["C", "2i", 0.2477, 0.627, 0.4982], ["C", "2i", 0.252, 0.7935, 0.5015], ["H", "2i", 0.1509, 0.8121, 0.8808], ["H", "2i", 0.1534, 0.7209, 0.0426], ["H", "2i", 0.1674, 0.0323, 0.271], ["H", "2i", 0.1531, 0.3265, 0.823], ["H", "2i", 0.1809, 0.2276, 0.3535], ["H", "2i", 0.4005, 0.2125, 0.1284], ["H", "2i", 0.4867, 0.2235, 0.8078], ["H", "2i", 0.5199, 0.4213, 0.8758], ["O", "2i", 0.2921, 0.0684, 0.5823], ["O", "2i", 0.3001, 0.3898, 0.5639], ["O", "2i", 0.3383, 0.6068, 0.7464], ["O", "2i", 0.4008, 0.9298, 0.7392], ["N", "2i", 0.0784, 0.7812, 0.9769], ["N", "2i", 0.1303, 0.1412, 0.2568], ["N", "2i", 0.1377, 0.6557, 0.2773], ["N", "2i", 0.1756, 0.5451, 0.3571], ["N", "2i", 0.1839, 0.8067, 0.3617], ["N", "2i", 0.2385, 0.3077, 0.9133], ["N", "2i", 0.2396, 0.1856, 0.1271], ["N", "2i", 0.2994, 0.5369, 0.6101], ["N", "2i", 0.3185, 0.9393, 0.6156], ["N", "2i", 0.4591, 0.3117, 0.9012]], "relaxed_in": "r²SCAN+rVV10", "starting_structure": "a measured one from the Crystallography Open Database"}, "ground_state": {"method": "r²SCAN+rVV10", "program": "dft", "energy_above_hull_meV_per_atom": 493, "band_gap_eV": 1.93, "magnetic_order": "none"}, "notes_on_the_results": {"notes": ["With 2% less and more volume (steps of 0.02 in ln V), and the shape and atoms relaxed, the pressure changes by +0.30 and −0.24 GPa, which is a bulk modulus of 13.5 GPa. Each 1% of volume changes a by 0.37%, b by 0.07% and c by 0.34%, and the angles too.", "The r²SCAN+rVV10 gap changes by −70 meV when squeezed and by +75 meV when stretched, so dE/d ln V is 3.61 eV and dE/dP is −268.4 meV per GPa.", "The least direct gap changes by −64 meV when squeezed and by +68 meV when stretched, so its dE/d ln V is 3.30 eV and its dE/dP is −245.4 meV per GPa.", "The remaining notes are on the crystal's structure and ground state.", "The crystal's relaxation moved far from the starting structure.", "Its volume ends 9% smaller than in the measured structure from which it began. The calculation leaves out thermal and zero-point expansion.", "In our tests on crystals of molecules, so narrow a gap in r²SCAN+rVV10 was typically 25 to 40% narrower than HSE06's, which may itself be too narrow."]}, "run_times": {"this_property": ["r²SCAN+rVV10 relaxation in a fixed cell, 11 runs (50 atoms, 96 k-points): from 27 s (1 step) to 2.5 min (10 steps) on 16 vCPUs, summing to 20 min.", "r²SCAN+rVV10 single point with band energies, 3 runs (50 atoms, 24 k-points, bands at 50 k-points): 21 to 29 s each on 16 vCPUs (Intel Xeon), summing to 76 s.", "Together these used 5.6 vCPU-hours."]}}